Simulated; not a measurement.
{"formula": "Ba2PdH2S10O34", "space_group": "P-1", "property": "orbital make-up of the electronic states", "method": {"name": "r²SCAN, with Löwdin's projections of the states", "program": "our DFT code", "known_error": "In our tests on 61 crystals, our DFT code and VASP agreed within 0.05 eV on a centre and 1 point on a share nine times in ten, but another choice of orbitals often changes a share by 10 to 60% of itself, and typically moves a centre by 0.1 eV, or by 0.3 for an early metal's d and 0.7 for a metal's p."}, "notes": ["Our DFT code projects the states on free atoms' orbitals, made orthogonal by Löwdin's method, and our own script averages over energy, so counts and shares are approximate.", "A shell's centre is the mean energy of the middle 80% of its filled states, over all its element's atoms, and its marks are the means around their 10% and 90% points. Its count includes its share of the bonds, so a formally empty shell has one too.", "Energies are from the valence-band top, and states are counted down to −12 eV, or −17 for Ba 5p. A shell may have gaps between its marks, so its centre is a mean and needn't be a level. Weight in a distant band can pull a mark far out, and the centre too.", "The shares of the highest filled and the lowest empty state are means over any states that are degenerate with them. Those within 0.3 eV can differ, since a flatter band nearby can outweigh that state.", "The rest of the states lies in shells that aren't named, such as most elements' outer s, or in no orbital, as between the atoms. Most metals' empty p shells aren't projected on, so their neighbours' counts and shares take in part of that weight.", "The empty d shell of Ba is projected on for the shares, and not for the counts.", "The d shell of Ba is wide enough to take in part of the neighbours' states, so its weight in the filled states can be too high.", "These states are calculated without spin–orbit coupling, which would split Ba 5p.", "The remaining notes are on the crystal's structure and ground state.", "In our tests on compounds of Rh, Ir, Pd, Pt or Au with oxygen or a halogen, the gap in r²SCAN was typically 30 to 50% narrower than HSE06's, which may itself be too wide."], "caution": "Some of these results are doubtful; see the notes after them.", "structure": {"cell": {"a": 8.954, "b": 9.35, "c": 9.476, "alpha": 119.78, "beta": 97.33, "gamma": 92.14}, "sites": [["Ba", "2i", 0.2616, 0.2847, 0.587], ["Pd", "1a", 0, 0, 0], ["H", "2i", 0.4221, 0.0933, 0.9388], ["S", "2i", 0.0737, 0.8285, 0.2077], ["S", "2i", 0.1341, 0.7428, 0.708], ["S", "2i", 0.3012, 0.5944, 0.0974], ["S", "2i", 0.3536, 0.3802, 0.2299], ["S", "2i", 0.387, 0.9244, 0.6774], ["O", "2i", 0.0013, 0.2366, 0.7082], ["O", "2i", 0.019, 0.7792, 0.6149], ["O", "2i", 0.0355, 0.1519, 0.9103], ["O", "2i", 0.128, 0.5775, 0.6798], ["O", "2i", 0.1511, 0.6659, 0.0675], ["O", "2i", 0.1685, 0.8729, 0.8859], ["O", "2i", 0.1945, 0.9603, 0.3006], ["O", "2i", 0.2433, 0.5088, 0.1905], ["O", "2i", 0.265, 0.3552, 0.3334], ["O", "2i", 0.2817, 0.0294, 0.6629], ["O", "2i", 0.295, 0.7566, 0.6442], ["O", "2i", 0.3209, 0.4723, 0.9355], ["O", "2i", 0.3488, 0.2386, 0.068], ["O", "2i", 0.4204, 0.7231, 0.2022], ["O", "2i", 0.4709, 1, 0.8539], ["O", "2i", 0.4942, 0.8623, 0.5688], ["O", "2i", 0.4987, 0.4777, 0.3083]], "relaxed_in": "r²SCAN", "starting_structure": "a calculated one from the Materials Project"}, "values": {"filled_shells": {"Ba 5p": {"electrons_per_atom": 6.0, "centre_eV": -10.73, "lower_mark_eV": -11.1, "upper_mark_eV": -8.5}, "Pd 4d": {"electrons_per_atom": 8.5, "centre_eV": -1.15, "lower_mark_eV": -5.3, "upper_mark_eV": 0.0}, "H 1s": {"electrons_per_atom": 0.3, "centre_eV": -9.61, "lower_mark_eV": -11.0, "upper_mark_eV": -5.3}, "S 3p": {"electrons_per_atom": 1.2, "centre_eV": -6.88, "lower_mark_eV": -10.1, "upper_mark_eV": -3.8}, "O 2p": {"electrons_per_atom": 4.7, "centre_eV": -3.88, "lower_mark_eV": -7.8, "upper_mark_eV": -1.6}}, "shares_within_0.3_eV_of_the_valence_band_top_percent": {"Pd 4d": 73, "O 2p": 19, "the rest": 8}, "shares_within_0.3_eV_of_the_conduction_band_bottom_percent": {"Pd 4d": 57, "O 2p": 31, "S 3p": 2, "the rest": 10}, "shares_of_the_highest_filled_state_percent": {"Pd 4d": 72, "O 2p": 20, "the rest": 8}, "shares_of_the_lowest_empty_state_percent": {"Pd 4d": 57, "O 2p": 31, "S 3p": 3, "the rest": 10}}, "ground_state": {"method": "r²SCAN", "program": "our DFT code", "energy_above_hull_meV_per_atom": 0, "magnetic_order": "none"}, "notes_on_the_results": {"notes": ["What a shell has below the lowest energy that is counted, as in the 2s bands of N, O and F, is left out, so its count can be short. That limit may run through a band here, so the marks and centres of H 1s and S 3p may depend on it.", "The highest energy at which Ba 5p holds most of the states is −10.58 eV, with no empty range between that and the next filled states."]}, "run_times": {"this_property": ["Our DFT code, r²SCAN single point with density of states, 2 runs (49 atoms, 3×3×3 k-mesh, 7×7×7 k-mesh for the density of states): 3.0 to 3.4 min each on 16 vCPUs (AMD EPYC).", "Of these, the runs added for the analysis of the shells (methods run: r²SCAN) used 47 vCPU-minutes.", "Of these, the runs added for the analysis of the band edges (methods run: r²SCAN) used 54 vCPU-minutes.", "A calculation may also rest on runs that weren't added for it."]}}